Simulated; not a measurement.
{"formula": "Tl3YbCl6", "space_group": "P2_1/c", "property": "Bader charges", "method": {"name": "r²SCAN+rVV10, with Bader's analysis of the density", "program": "our DFT code", "known_error": "In our tests on over 100 crystals, our DFT code's and VASP's mean charges of an element differed by 0.01 e in the median, and by about 0.3 e at most, in perchlorates, where our DFT code's match a calculation with all the electrons."}, "notes": ["A Bader charge is not an oxidation state: in a salt it's usually smaller, and in an alloy it also counts how the atoms share the space.", "Our own script averages the atoms' charges, and gives any maximum of the density on a bond between two like atoms of a non-metal or metalloid to those atoms.", "The values leave out spin–orbit coupling.", "The remaining notes are on the crystal's structure and ground state.", "r²SCAN binds trivalent Yb too weakly, by about 0.6 eV for each Yb atom beyond its usual error, and divalent YbCl₂ by 0.4, in our tests against measurement. It also puts Yb's filled 4f levels too high, which narrows the gap of a compound of divalent Yb or closes it.", "Beside the open 4f shell of trivalent Ce, Eu or Yb, the gap in r²SCAN+rVV10 usually opens at the 4f levels, and was 4 to 8 times too narrow in our tests on five oxides.", "r²SCAN+rVV10 can choose the wrong magnetic order, or give one to a crystal that really has none."], "caution": "The crystal's structure or ground state is in some doubt; see the notes after the results.", "structure": {"cell": {"a": 7.039, "b": 8.195, "c": 12.056, "beta": 120.62}, "sites": [["Tl", "2a", 0, 0, 0], ["Tl", "4e", 0.2001, 0.0904, 0.7461], ["Yb", "2d", 0.5, 0, 0.5], ["Cl", "4e", 0.1458, 0.1553, 0.4574], ["Cl", "4e", 0.2877, 0.7241, 0.4299], ["Cl", "4e", 0.4119, 0.0605, 0.2667]], "relaxed_in": "r²SCAN+rVV10", "starting_structure": "a guess, made by putting other elements into another crystal's structure, and relaxing or resizing it with learned potentials"}, "values": {"mean_charges_e": {"Tl": 0.77, "Yb": 2.04, "Cl": -0.72}, "mean_basin_volumes_Å3": {"Tl": 30.7, "Yb": 13.7, "Cl": 32.0}}, "ground_state": {"method": "r²SCAN+rVV10", "program": "our DFT code", "energy_above_hull_meV_per_atom": 0, "magnetic_order": "antiferromagnetic"}, "notes_on_the_results": {"notes": ["The remaining notes are on the crystal's structure and ground state.", "The ground state's band edges weren't searched for again with spin–orbit coupling, so its gap with that may be too wide."]}, "run_times": {"this_property": ["Our DFT code, r²SCAN+rVV10 single point with Bader charges, with its SCF unconverged (40 atoms, 36 k-points, spin-polarised): 13 min on 16 vCPUs (AMD EPYC).", "Our DFT code, r²SCAN+rVV10 single point with Bader charges (40 atoms, 36 k-points, spin-polarised): 16 min on 32 vCPUs (Intel Xeon).", "Together these used 12 vCPU-hours."]}}